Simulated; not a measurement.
{"formula": "Ti5VSb2", "space_group": "P-4m2", "property": "electric field gradients and quadrupole couplings", "method": {"name": "r²SCAN", "program": "dft", "known_error": "In our tests on 74 crystals, none a known magnet or with a U, 83 quadrupole couplings lay typically 10% from the measured ones, but small ones can be far off, and in four salts with nearly degenerate d orbitals Fe's Mössbauer splittings were mostly 1.6 to 3 times too large."}, "notes": ["The gradients are for atoms at rest. Vzz is the tensor's principal value of largest size. A coupling is the size of eQVzz/h, for the isotope's tabulated quadrupole moment Q (Stone, IAEA, INDC(NDS)-0833, 2021). A site's number counts its element's sites in the structure's order.", "Spin–orbit coupling is left out, which can move the gradients at and beside Sb. In our tests it moved some heavy elements' by next to nothing, and Bi's in Bi₂Se₃ by over half.", "The gradients are those of the magnetic state, whose order, uneven filling of the orbitals or slight distortion can give a site a gradient or an asymmetry that the structure's symmetry forbids. Where it makes a site's atoms differ, the largest is given. An NQR line leaves out the hyperfine field of that order, which would split it.", "The remaining notes are on the crystal's structure and ground state.", "r²SCAN can give a metal moments that are too large, or that the real one lacks, and can choose the wrong order."], "caution": "Some of these results are doubtful; see the notes after them.", "structure": {"cell": {"a": 5.15, "c": 5.22}, "sites": [["Ti", "1a", 0, 0, 0], ["Ti", "4k", 0.248, 0.5, 0.2492], ["V", "1d", 0, 0, 0.5], ["Sb", "2g", 0, 0.5, 0.7495]], "relaxed_in": "r²SCAN", "starting_structure": "a calculated one from the Open Quantum Materials Database"}, "values": {"sites": {"Ti1": {"Vzz_1e21_V_per_m2": -0.77, "asymmetry": 0.0, "isotope": "49Ti", "quadrupole_coupling_size_MHz": 4.59, "highest_NQR_line_MHz": 0.984}, "Ti2": {"Vzz_1e21_V_per_m2": 0.68, "asymmetry": 0.29, "isotope": "49Ti", "quadrupole_coupling_size_MHz": 4.07, "highest_NQR_line_MHz": 0.866}, "V": {"Vzz_1e21_V_per_m2": -1.52, "asymmetry": 0.0, "isotope": "51V", "quadrupole_coupling_size_MHz": 1.91, "highest_NQR_line_MHz": 0.41}, "Sb": {"Vzz_1e21_V_per_m2": -3.13, "asymmetry": 0.18, "Vzz_axis": "at right angles to c", "isotope": "121Sb", "quadrupole_coupling_size_MHz": 41.1, "highest_NQR_line_MHz": 12.2}}}, "ground_state": {"method": "r²SCAN", "program": "dft", "energy_above_hull_meV_per_atom": 26, "magnetic_order": "antiferromagnetic"}, "notes_on_the_results": {"notes": ["By Löwdin's projections, Sb's p orbital along the axis of Vzz holds 1.32 electrons, and the two across it 1.30 each on average. These counts move charge from anions to cations, so they compare only between sites with like neighbours, and to about 0.03 electron. In our tests an imbalance of under 0.2 electron followed the gradient poorly.", "At Ti1, Ti2 and V, a coarser mesh of k-points may change the gradient by up to a quarter, or by 0.04 × 10²¹ V/m² where it is small."]}, "run_times": {"this_property": ["r²SCAN single point with electric field gradients, 2 runs (16 atoms, spin-polarised): 61 s (300 k-points) and 2.1 min (686 k-points) on 16 vCPUs (AMD EPYC).", "r²SCAN single point (16 atoms, 300 k-points, spin-polarised): 76 s on 16 vCPUs (AMD EPYC).", "Together these used 70 vCPU-minutes."]}}